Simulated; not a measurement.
{"formula": "Ni2RhSi2", "space_group": "C2/m", "property": "optical response and colour of a metal", "method": {"name": "r²SCAN", "program": "dft", "known_error": "In our tests on 21 metals, its reflectance near 633 nm missed the measured one by 4 percentage points in the median, but by 19 to 28 in copper, TiN and AuAl₂, and in an earlier test by 38 in VN."}, "notes": ["The spectrum is that of independent particles, without local fields or spin–orbit coupling. The free electrons' damping isn't calculated, but taken as 0.1 eV. The transitions between bands are smeared by 0.1 eV, and their lifetimes, which would smooth peaks and dips, are left out.", "A reflectance is a flat surface's at normal incidence, and the colour is that of its mirror reflection in daylight. They and ε are means over polarisations. The film is free-standing and has that mean ε, and the sunlight is AM1.5G. The sphere is far smaller than the wavelength, and a value for a range is a mean over photon energy.", "The lowest plasmon is taken as the first energy at which ε₁ rises through zero with an ε₂ under 2, or under 5 if that zero is sharp. The strongest peak of energy loss can lie far higher. Over 8 eV ε₁ often grazes zero, so the plasmon can be many eV wide, and another zero could have counted. Its energy hasn't been tested against measurement."], "structure": {"cell": {"a": 12.027, "b": 2.977, "c": 8.176, "beta": 125.04}, "sites": [["Ni", "4i", 0.0341, 0, 0.1857], ["Ni", "4i", 0.2465, 0, 0.6129], ["Rh", "4i", 0.336, 0, 0.1993], ["Si", "4i", 0.3696, 0, 0.9415], ["Si", "4i", 0.4235, 0, 0.5576]], "relaxed_in": "r²SCAN", "starting_structure": "a calculated one from the Alexandria database"}, "values": {"unscreened_plasma_energy_of_free_electrons_eV": 3.11, "least_unscreened_plasma_energy_over_polarisations_eV": 2.06, "polarisation_of_plasmon_and_onset": "in the direction in which the crystal conducts best", "lowest_plasmon_eV": 21.57, "interband_onset_eV": null, "reflectance_percent": {"450 nm": 45, "550 nm": 48, "633 nm": 48, "650 nm": 48}, "permittivity_at_633_nm": {"ε1": 5.4, "ε2": 19}, "interband_ε2": {"0.5 eV": 45, "0.75 eV": 34, "1 eV": 35, "1.25 eV": 25, "1.5 eV": 20, "2 eV": 18, "3 eV": 12, "5 eV": 9.4}, "colour_CIELAB": {"L*": 75, "a*": -1, "b*": 3, "C*": 3}, "sunlight_absorbed_by_an_opaque_piece_percent": 48, "daylight_through_a_10_nm_film_percent": 26, "width_of_hyperbolic_range_eV": 0.0, "absorption_of_a_small_sphere_in_water_um2_per_um3": {"400 to 700 nm": 14, "700 to 1350 nm": 5.9}, "mean_interband_ε2_from_800_to_2500_nm": 31}, "ground_state": {"method": "r²SCAN", "program": "dft", "energy_above_hull_meV_per_atom": 96, "magnetic_order": "none"}, "notes_on_the_results": {"notes": ["The free electrons' plasma energy is 3.11 eV (4.0 along b, 3.0 at 23° from a and 2.1 at 12° from c). The plasmon is given for light polarised in the direction in which the crystal conducts best. That polarisation's ε₁ first rises through zero at 1.38 eV, but with an ε₂ of 15 that is too damped to count as a plasmon. The lowest zero that is sharp, or has little loss, is the plasmon at 21.57 eV.", "For light polarised in the direction in which the crystal conducts best, the ε₂ of the transitions between bands is already over 1 at 0.3 eV, the lowest energy that is looked at, so no onset is given. A clear window, in which it stays under 1 just above the plasmon, is looked for only where the plasmon lies under 5 eV.", "At 633 nm, depending on the polarisation, the reflectance runs from 45 to 54%, a contrast of 9 points.", "The absorption of a small sphere of it in water has no strong, clear peak between 0.5 and 5 eV, but rises to 40 μm² per μm³ by 5 eV. The sphere's plasmon needs ε₁ near −3.5 and a small ε₂.", "From 5.85 eV to 7.02 eV, ε₁ is negative for one polarisation and positive for another, and that is the widest of several such stretches. But to count as hyperbolic it has to be larger in size than ε₂ in both, and no such range is 0.05 eV wide. Within that stretch it comes nearest at 6.75 eV, where ε is −0.86 + 9.3i at 54° from c and 0.86 + 9.2i along b."]}, "run_times": {"this_property": ["r²SCAN single point with independent-particle optics (10 atoms, 540 k-points, 131 bands, k·p interpolation between the k-points): 50 s on 16 vCPUs (AMD EPYC)."]}}